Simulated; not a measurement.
{"formula": "Ba4SbAs2", "space_group": "I-42d", "property": "optical response and colour of a metal", "method": {"name": "r²SCAN+rVV10", "program": "dft", "known_error": "In our tests on 21 metals, its reflectance near 633 nm missed the measured one by 4 percentage points in the median, but by 19 to 28 in copper, TiN and AuAl₂, and in an earlier test by 38 in VN."}, "notes": ["The spectrum is that of independent particles, without local fields or spin–orbit coupling. The free electrons' damping isn't calculated, but taken as 0.1 eV. The transitions between bands are smeared by 0.1 eV, and their lifetimes, which would smooth peaks and dips, are left out.", "A reflectance is a flat surface's at normal incidence, and the colour is that of its mirror reflection in daylight. They and ε are means over polarisations. The film is free-standing and has that mean ε, and the sunlight is AM1.5G. The sphere is far smaller than the wavelength, and a value for a range is a mean over photon energy.", "The lowest plasmon is taken as the first energy at which ε₁ rises through zero with an ε₂ under 2, or under 5 if that zero is sharp. The strongest peak of energy loss can lie far higher. Over 8 eV ε₁ often grazes zero, so the plasmon can be many eV wide, and another zero could have counted. Its energy hasn't been tested against measurement."], "values": {"unscreened_plasma_energy_of_free_electrons_eV": 1.44, "polarisation_of_plasmon_and_onset": "none, as they are those of the mean ε", "lowest_plasmon_eV": 10.18, "interband_onset_eV": null, "reflectance_percent": {"450 nm": 31, "550 nm": 34, "633 nm": 29, "650 nm": 27}, "permittivity_at_633_nm": {"ε1": 11, "ε2": 1.4}, "interband_ε2": {"0.5 eV": 18, "0.75 eV": 11, "1 eV": 4.1, "1.25 eV": 1.1, "1.5 eV": 0.7, "2 eV": 2.2, "3 eV": 6.5, "5 eV": 8.9}, "colour_CIELAB": {"L*": 64, "a*": -4, "b*": 3, "C*": 5}, "sunlight_absorbed_by_an_opaque_piece_percent": 71, "daylight_through_a_10_nm_film_percent": 47, "width_of_hyperbolic_range_eV": 0.0, "absorption_of_a_small_sphere_in_water_um2_per_um3": {"400 to 700 nm": 11, "700 to 1350 nm": 7.8}, "mean_interband_ε2_from_800_to_2500_nm": 6.1}, "structure": {"cell": {"a": 10.119, "c": 10.055}, "sites": [["Ba", "16e", 0.0737, 0.1737, 0.3102], ["Sb", "4a", 0, 0, 0], ["As", "8d", 0.3737, 0.25, 0.125]], "relaxed_in": "r²SCAN+rVV10", "starting_structure": "a calculated one from the Alexandria database"}, "ground_state": {"method": "r²SCAN+rVV10", "program": "dft", "energy_above_hull_meV_per_atom": 53, "magnetic_order": "none"}, "notes_on_the_results": {"notes": ["The free electrons' plasma energy is 1.44 eV (1.5 across c and 1.4 along c). The mean ε₁ first rises through zero at 1.14 eV, but with an ε₂ of 2.1 that is too damped to count as a plasmon. With such a loss a zero counts only if its width is under a fifth of its energy, and this one's width is 0.25 eV, which depends on the assumed damping. The lowest zero that is sharp, or has little loss, is the plasmon at 10.18 eV. By axis, the lowest plasmons are: none under 8 eV (a zero at 1.11 eV is too damped) across c and 1.21 eV along c.", "Up to 8 eV, the mean ε₂ of the transitions between bands has local peaks of 8.1 at 2.4 eV and 10 at 4.4 eV. It is already over 1 at 0.3 eV, the lowest energy that is looked at, so no onset is given. But it falls under 1 higher up. Counting only energies below 5 eV, it stays there longest from 1.27 eV, and that stretch ends at 1.93 eV. A clear window, in which it stays under 1 just above the plasmon, is looked for only where the plasmon lies under 5 eV.", "Between 0.5 and 5 eV, a small sphere of it in water absorbs with its most prominent peak at 1.04 eV, where its cross-section for each volume is 23 μm² per μm³ and ε is −2.8 + 4.4i for the polarisation that absorbs most. By 5 eV that cross-section has risen further, to 52. The sphere's plasmon needs ε₁ near −3.5 and a small ε₂.", "From 5.23 eV to 5.35 eV, ε₁ is negative for one polarisation and positive for another, and that is the widest of several such stretches. But to count as hyperbolic it has to be larger in size than ε₂ in both, and no such range is 0.05 eV wide. Within that stretch it comes nearest at 5.32 eV, where ε is −0.60 + 7.8i across c and 0.08 + 7.6i along c."]}, "run_times": {"this_property": ["r²SCAN+rVV10 single point with independent-particle optics (14 atoms, 5×5×5 k-mesh, 262 bands, k·p interpolation between the k-points): 4.0 min on 4 vCPUs (Intel Xeon)."]}}